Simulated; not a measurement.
{"formula": "SnSe2", "space_group": "P-3m1", "property": "Seebeck coefficient against doping and temperature", "of": {"carriers": "electrons"}, "method": {"name": "Boltzmann equation at a constant relaxation time, on r²SCAN's bands with spin–orbit coupling and without rVV10", "program": "The DFT code and BoltzTraP2 26.3.1", "known_error": "In our tests on 18 doped crystals with gaps under 1 eV in r²SCAN, it missed 76 measured coefficients by 24 μV/K in the median, and nine in ten by under 100."}, "notes": ["BoltzTraP2 interpolated the bands from 431 k-points that symmetry leaves distinct, and misses further points near the edges by about 1 meV.", "Each mass is that of one parabolic band with as many electrons and the same conductivity or Seebeck coefficient. Those are of the electrons alone, and count the undoped crystal's own among them.", "The values without an axis are for grains of all orientations side by side.", "While one sign of carrier conducts, the coefficient depends on how the relaxation time changes with energy, and not on its length. The second set of values has scattering in proportion to the density of states, which in doped crystals missed measurements by more, nearly always falling short, and sometimes had the wrong sign.", "The highest power factor is sought among the dopings of 10¹⁷ to 10²¹ per cm³ that give the coefficient the carriers' own sign, and leave the Fermi level within 0.5 eV of the gap.", "Doping only moves the Fermi level in the static crystal's bands, which is crude at 10²¹ per cm³. Phonon drag and polarons are left out, and whether the crystal can be so doped or so heated isn't calculated."], "caution": "Some of these results are doubtful; see the notes after them.", "structure": {"cell": {"a": 3.825, "c": 6.233}, "sites": [["Sn", "1a", 0, 0, 0], ["Se", "2d", "1/3", "2/3", 0.2529]], "relaxed_in": "r²SCAN+rVV10", "starting_structure": "a measured one from the Crystallography Open Database"}, "values": {"net_doping_per_cm3": [1e+18, 1e+19, 1e+20, 1e+21], "seebeck_coefficient_microvolt_per_K": {"300 K": [-527, -331, -151, -36], "600 K": [-615, -419, -227, -70], "900 K": [-390, -454, -273, -101]}, "seebeck_coefficient_with_scattering_by_density_of_states_microvolt_per_K": {"300 K": [-470, -276, -108, -22], "600 K": [-568, -371, -185, -44], "900 K": [-501, -419, -231, -64]}, "seebeck_coefficient_by_axis_microvolt_per_K": {"a": {"300 K": [-531, -335, -155, -37], "600 K": [-620, -424, -232, -73], "900 K": [-442, -462, -278, -104]}, "c": {"300 K": [-513, -317, -136, -30], "600 K": [-594, -400, -209, -56], "900 K": [-207, -420, -252, -79]}}, "conductivity_over_relaxation_time_1e18_per_ohm_m_s": {"300 K": [0.078, 0.78, 7.5, 63], "600 K": [0.072, 0.72, 7.0, 61], "900 K": [0.18, 0.7, 6.7, 59]}, "conductivity_over_relaxation_time_by_axis_1e18_per_ohm_m_s": {"a": {"300 K": [0.089, 0.89, 8.8, 79], "600 K": [0.086, 0.86, 8.5, 77], "900 K": [0.22, 0.85, 8.2, 75]}, "c": {"300 K": [0.055, 0.55, 4.9, 31], "600 K": [0.045, 0.44, 4.2, 29], "900 K": [0.12, 0.4, 3.6, 27]}}, "undoped_seebeck_coefficient_microvolt_per_K": {"600 K": -400, "900 K": -297}, "undoped_seebeck_coefficient_with_scattering_by_density_of_states_microvolt_per_K": {"600 K": -684, "900 K": -491}, "undoped_seebeck_coefficient_by_axis_microvolt_per_K": {"a": {"600 K": -512, "900 K": -369}, "c": {"600 K": -88, "900 K": -66}}, "undoped_conductivity_over_relaxation_time_1e18_per_ohm_m_s": {"600 K": 0.0055, "900 K": 0.16}, "undoped_conductivity_over_relaxation_time_by_axis_1e18_per_ohm_m_s": {"a": {"600 K": 0.006, "900 K": 0.18}, "c": {"600 K": 0.0044, "900 K": 0.11}}, "undoped_carriers_of_each_sign_per_cm3": {"600 K": 5.7e+16, "900 K": 1.8e+18}, "fermi_level_above_the_conduction_band_bottom_eV": {"300 K": [-0.09, -0.03, 0.05, 0.26], "600 K": [-0.24, -0.12, 0.01, 0.25], "900 K": [-0.35, -0.23, -0.05, 0.24]}, "conductivity_mass_in_electron_masses": {"300 K": [0.36, 0.36, 0.38, 0.45], "600 K": [0.39, 0.39, 0.4, 0.46], "900 K": [0.42, 0.42, 0.42, 0.48]}, "seebeck_mass_in_electron_masses": {"300 K": [1.3, 1.3, 1.3, 1.2], "600 K": [1.3, 1.3, 1.3, 1.2], "900 K": [1.3, 1.3, 1.3, 1.2]}, "highest_power_factor_over_relaxation_time_1e10_W_per_m_K2_s": {"300 K": 17, "600 K": 42, "900 K": 68}, "doping_at_that_power_factor_per_cm3": {"300 K": 1e+20, "600 K": 3e+20, "900 K": 4e+20}, "seebeck_coefficient_at_that_power_factor_microvolt_per_K": {"300 K": -136, "600 K": -151, "900 K": -155}, "gap_of_these_bands_eV": 0.86}, "ground_state": {"method": "r²SCAN+rVV10", "program": "dft", "energy_above_hull_meV_per_atom": 0, "magnetic_order": "none"}, "notes_on_the_results": {"notes": ["The undoped crystal's own electrons and holes change the coefficient by 10 μV/K or more up to 10¹⁹ per cm³ at 900 K, and the second set's often at heavier doping and lower temperature too. Those values hang on the gap, and on giving electrons and holes the same relaxation time. r²SCAN usually makes a gap too narrow. HSE06 gives these bands a gap of 1.21 eV.", "The bands have a gap of 0.86 eV, against a gap of 0.92 eV without spin–orbit coupling.", "Within 0.3 eV of their bottom, the conduction bands have minima at a point near k = (0, 0.45, 0.35) (6 valleys). Here k is in the reciprocal axes of the conventional cell. Valleys with a barrier of under 15 meV between them count as one.", "The undoped values hang on the gap, and the coefficient above all on the assumption that electrons and holes have the same relaxation time. At 600 K they hold only for a perfect crystal, since a real one's defects can outnumber so few carriers. At 300 K the gap is too wide for the sums to give them.", "The remaining notes are on the crystal's structure and ground state.", "At its size, the gap in r²SCAN+rVV10 is typically 20 to 40% too narrow, by our tests, and can be under half the real one."]}, "run_times": {"this_property": ["r²SCAN single point, 2 runs (3 atoms): 3 s (144 k-points) and 3 s (576 k-points) on 4 vCPUs (AMD EPYC).", "r²SCAN single point with band energies, 3 runs (3 atoms, 320 k-points): from 4 s (bands at 59 k-points) to 10 s (bands at 192 k-points) on 4 vCPUs, summing to 19 s.", "r²SCAN+SOC single point with band energies (3 atoms, 288 k-points, bands at 69 k-points): 27 s on 4 vCPUs (Intel Xeon).", "r²SCAN+SOC single point with band energies, 2 runs (3 atoms, 288 k-points): 16 s (bands at 215 k-points) and 19 s (bands at 187 k-points) on 16 vCPUs (AMD EPYC).", "BoltzTraP2, band interpolation and Boltzmann transport (3 atoms, 6 bands, 431 irreducible k-points): 9 s on 4 vCPUs (AMD EPYC).", "BoltzTraP2, band interpolation and search for valleys (3 atoms, 6 bands, 431 irreducible k-points): 6 s on 4 vCPUs (AMD EPYC).", "Together these used 14 vCPU-minutes."]}}